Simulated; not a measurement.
{"formula": "C7H4F2O2", "space_group": "P2_1/c", "property": "relaxed structure and formation energy", "method": {"name": "r²SCAN+rVV10", "program": "dft", "known_error": "On molecular and organic crystals with hydrogen in our tests, none with a Hubbard U, it put 14 formation energies 0.1 eV per atom below their measured enthalpies, and made volumes 5% too small, on average. Its competing phases and elements may have used any of our builds. Put on one zero, their energies agreed within 0.13 meV per atom in nine of ten, but about one magnetic run in fifty ended in another state."}, "notes": ["A learned potential took the relaxation's first steps, and DFT finished it. No distortion of lower symmetry was looked for, except any that an order of spins or orbitals brings, so the crystal may be unstable against one.", "The hull is built from a list of measured and predicted phases of these elements, in the same method. Most of those were relaxed by a learned potential and then loosely by DFT, which in a few left the potential's cell as it was.", "The formation energy leaves out zero-point energy, which matters with so much hydrogen.", "The cohesive energy is relative to free atoms, and not to free molecules.", "An organic compound can lie far above the hull and still keep, since its bonds change only over high barriers.", "The groups are judged by their atoms' distances, and leave out bonds to metals.", "A label such as C1 counts that element's sites, in the structure's order.", "The formation energy is relative to graphite, H₂ molecules, O₂ molecules and F₂ molecules.", "Our list of phases has no other structure of this formula, so none was compared.", "In a crystal of molecules, the gap in r²SCAN+rVV10 was typically 35 to 45% narrower than by G₀W₀ in our tests."], "structure": {"cell": {"a": 3.567, "b": 6.325, "c": 26.256, "beta": 89.35}, "sites": [["C", "4e", 0.0786, 0.1664, 0.1274], ["C", "4e", 0.1547, 0.1116, 0.1776], ["C", "4e", 0.1545, 0.0254, 0.0884], ["C", "4e", 0.307, 0.5846, 0.6874], ["C", "4e", 0.3092, 0.6741, 0.5982], ["C", "4e", 0.3851, 0.7274, 0.6486], ["C", "4e", 0.3956, 0.6808, 0.0557], ["H", "4e", 0.0431, 0.6812, 0.8809], ["H", "4e", 0.099, 0.2184, 0.2089], ["H", "4e", 0.0968, 0.0671, 0.0493], ["H", "4e", 0.3441, 0.6391, 0.9838], ["O", "4e", 0.272, 0.745, 0.0114], ["O", "4e", 0.4281, 0.0147, 0.4387], ["F", "4e", 0.3887, 0.6415, 0.7353], ["F", "4e", 0.4667, 0.087, 0.3382]], "relaxed_in": "r²SCAN+rVV10", "before_relaxation": {"source": "a measured one from the Crystallography Open Database", "space_group": "P2_1/c", "cell": {"a": 3.761, "b": 6.52, "c": 26.521, "beta": 92.27}, "sites": [["C", "4e", 0.0737, 0.1357, 0.1263], ["C", "4e", 0.1428, 0.0797, 0.1759], ["C", "4e", 0.1521, 0.0033, 0.0878], ["C", "4e", 0.2895, 0.6088, 0.686], ["C", "4e", 0.3028, 0.689, 0.5979], ["C", "4e", 0.371, 0.7435, 0.6479], ["C", "4e", 0.3892, 0.6733, 0.0555], ["H", "4e", 0.026, 0.736, 0.8817], ["H", "4e", 0.09, 0.174, 0.202], ["H", "4e", 0.104, 0.037, 0.0534], ["H", "4e", 0.33, 0.628, 0.9831], ["O", "4e", 0.2818, 0.7318, 0.0114], ["O", "4e", 0.4408, 0.012, 0.4369], ["F", "4e", 0.3611, 0.6683, 0.7341], ["F", "4e", 0.4841, 0.0756, 0.3387]]}}, "values": {"formation_energy_eV_per_atom": -0.557, "energy_above_hull_meV_per_atom": 263, "cohesive_energy_eV_per_atom": 5.28, "band_gap_eV": 3.31, "gap_is_direct": false, "least_direct_gap_eV": 3.51, "density_g_per_cm3": 1.77, "volume_Å3_per_atom": 9.87, "magnetic_order": "none", "covalent_groups_of_non_metals_per_formula_unit": {"C7H4F2O2": 1}, "dimensions_of_bonding": 0, "is_polar": false, "nearest_neighbours_Å": {"H–O": 1.02, "C–H": 1.08, "C–O": 1.23, "C–F": 1.33, "C–C": 1.38}, "neighbours": {"C1, C2 and C3": "1 H at 1.08 Å and 2 C at 1.38 to 1.40 Å (C–C–C 119 to 121°)", "C4 and C6": "1 F at 1.33 to 1.34 Å and 2 C at 1.38 to 1.40 Å", "C5": "3 C (2 at 1.40 and 1 at 1.47 Å)", "C7": "2 O at 1.23 and 1.31 Å (123° apart) and 1 C at 1.47 Å", "H1, H2 and H3": "1 C at 1.08 Å", "H4": "1 O at 1.02 Å, facing 1 O at 1.56 Å (O–H···O 175°)", "O1": "1 H at 1.02 Å and 1 C at 1.31 Å", "O2": "1 C at 1.23 Å", "F1 and F2": "1 C at 1.33 to 1.34 Å"}, "lowest_mixture_of_other_formulas": [{"formula": "(H3O)(HF)F", "space_group": "P2_1/c", "share_of_atoms": 0.467, "formation_energy_eV_per_atom": -1.46, "structure_is_from": "the Materials Project"}, {"formula": "C", "share_of_atoms": 0.433}, {"formula": "CO2", "space_group": "Pa-3", "share_of_atoms": 0.1, "formation_energy_eV_per_atom": -1.384, "structure_is_from": "the Materials Project"}], "energy_above_that_mixture_meV_per_atom": 263}, "measured": ["Measured at an unlisted temperature: a = 3.761 Å, b = 6.520 Å, c = 26.521 Å and β = 92.27° (Acta Crystallographica E, 2008; COD 2217606). The relaxed volume is 8.8% smaller. In the measured cell, the relaxed fractional coordinates put every atom but H within 0.22 Å of its measured place, and every H within 0.37 Å. A measured place of H is often rough, above all where it was found with X-rays, which hardly see H and put it too near the atom that it is bonded to."], "notes_on_the_results": {"notes": ["Its volume ends 9% smaller than in the measured structure from which it began. The calculation leaves out thermal and zero-point expansion.", "The strongest bonds, judged by their lengths, form separate C₇H₄O₂F₂ groups, and the shortest contact between those is H–O at 1.56 Å. Between atoms other than H it is O–O at 2.57 Å.", "No moments survive from a start with parallel spins.", "The band gap is indirect, from a point near k = (0, 0.33, 0) to the zone-boundary point k = (0.5, 0.5, 0). The least direct gap lies at the zone-boundary point k = (0, 0.5, 0). Here k is in the reciprocal axes of the conventional cell."]}, "run_times": {"relaxation_and_ground_state": ["The learned potential PET-MAD, first guess at the structure, which DFT may not use (60 atoms): 20 s on 4 vCPUs (Intel Xeon).", "r²SCAN+rVV10 single point (60 atoms, 18 k-points, spin-polarised): 16 s on 16 vCPUs (AMD EPYC).", "r²SCAN+rVV10 relaxation, 3 runs (60 atoms): from 10 s (24 k-points, 2 steps) to 62 s (18 k-points, 14 steps) on 16 vCPUs, summing to 94 s.", "r²SCAN+rVV10 single point with band energies, 3 runs (60 atoms, 24 k-points): from 13 s (bands at 9 k-points) to 23 s (bands at 55 k-points) on 16 vCPUs (AMD EPYC), summing to 54 s.", "Together these used 45 vCPU-minutes."]}}